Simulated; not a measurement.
{"fragment": "CH2CH", "formula": "C2H3", "face": "Al₃Ta(110)", "about": "Part of a network of reactions for the thermal atomic layer deposition of Al3Ta on itself. The slab was cut from the crystal at rev-vdW-DF2's lattice (a = 3.846, c = 8.550 Å), and is 8.1 Å thick, with its lowest 57% of atoms held and Al outermost. In rev-vdW-DF2 it had the lowest surface energy of 23 endings of 9 low-index faces that aren't polar, each in its smallest cell, at chemical potentials midway between those of the film's equilibria with its two neighbouring solids. In rev-vdW-DF2's tests of this slab with Cl, CO and an adatom, a finer k-mesh than the energies' moved an energy of adsorption by up to 0.01 eV (0.7%), a wider cell (where the site was the same) by 0.01 eV (0.6%), and more held layers by 0.04 eV (2.3%), where the percentages are of those energies' mean size.", "method": "Plane-wave PAW DFT. rev-vdW-DF2 made the structures and vibrations, from starts that learned potentials proposed, and r²SCAN+rVV10, optB88-vdW and RPBE are single points on those structures. optB88-vdW is close kin to rev-vdW-DF2, so their agreement shows little, and RPBE has no dispersion, so it binds large fragments too weakly. A star marks what is adsorbed. Each fragment is alone in its cell on a clean face, where a film that grows is crowded and rough. Energies are electronic, with no zero-point energy unless they say so. The slab is Al66Ta18, with its lowest 48 atoms held, in a cell of 1.40 nm² by 25 Å, with a dipole correction. Its k-mesh is 2×2 shifted for structures and 3×3 for energies, which are extrapolated from a Gaussian smearing of 0.2 eV. Each energy had a search for lower electronic states. rev-vdW-DF2's also tested for a magnet, and the other methods have spin only where it found one. Free molecules and solids were relaxed in rev-vdW-DF2 too, in cells and meshes of their own, and each method has one cutoff for them and the slab. Atoms count as bonded within 1.22 times the sum of their covalent radii plus 0.1 Å, and hollows of different stacking aren't told apart. Wavenumbers are with the slab held still, so by the reduced mass the stretch of a bond to one of its atoms is too low, by up to about half where that atom is much the lighter.", "search": "The learned potential PET-MAD relaxed 40 starts, which were made by docking it at random sites. It then tried 16 changes to the lowest. Another learned potential relaxed 96 more starts. DFT relaxed 5 of the proposed structures.", "known_errors": ["Against 9 binding energies of H, O and small molecules on Ru, Rh and Ir, derived from measurements, the mean absolute error was 0.33 eV (29% of the mean size) in rev-vdW-DF2, 0.49 (43%) in r²SCAN+rVV10, 0.33 (29%) in optB88-vdW and 0.29 (25%) in RPBE. In rev-vdW-DF2, all of them were too strong. RPBE's error is mostly that of NH₃ and two alkanes, which it binds too weakly or not at all. In rev-vdW-DF2, 7 differences between them of over 0.2 eV (0.61 on average) were 25% off, and 100% had the right sign. So rev-vdW-DF2 missed our pass mark (0.2 eV and 25%, with differences under 50% off and 85% right in sign). Trends between faces are barely tested. No measured case had a halogen, a precursor or a large ligand, or was on Mo or a compound.", "A random 75 early fragments were searched again, about three times as hard and from another seed. In rev-vdW-DF2 that found a state over 0.1 eV lower (3% of a mean formation energy) in 6 of them, by at most 0.8 eV. The larger ones among them had had about 50 to 65 starts on PET-MAD, where later ones have 112."], "formation_energy_eV": {"reaction": "2 CH4(g) → CH2CH* + 2.5 H2(g)", "rev-vdW-DF2": 2.21, "r²SCAN+rVV10": 2.46, "optB88-vdW": 2.14, "RPBE": 2.72, "range": "0.58 eV, 24% of their mean size (0.32 eV without RPBE)", "signs": "agree"}, "in_rev-vdW-DF2": {"bonded": "C to 2 Al; C to 1 Al", "bonds_to_the_slab_Å": {"C1–Al(s)": [2.02, 2.29], "C3–Al(s)": [2.35]}, "own_bonds_Å": {"C1–H2": 1.1, "C1–C3": 1.38, "C3–H4": 1.1, "C3–H5": 1.09}, "bader_charge_e": -1.03, "bader_charges_e": {"C1": -0.85, "H2": 0.02, "C3": -0.26, "H4": 0.04, "H5": 0.03}, "work_function_eV": {"clean": 4.01, "with_it": 3.95}, "largest_move_of_a_slab_atom_Å": 0.16, "wavenumbers_cm-1": "96 152 237 264 425 527 887 944 971 1214 1306 1468 2965 2978 3065", "poses_and_their_eV_above_it_on_the_structures_mesh": [["C to 2 Al; C to 1 Al", 0.0], ["C to 2 Al; C to 1 Al", 0.07], ["C to 2 Al and 1 Ta; C to 1 Al and 1 Ta", 0.34], ["C to 2 Al and 1 Ta; C to 1 Al", 0.46], ["C to 2 Al; C to 1 Ta", 0.58]], "structure_Å": "C1 0.00 0.00 1.74; H2 -0.01 -1.04 2.11; C3 0.93 0.82 2.33; H4 0.97 1.89 2.09; H5 1.59 0.48 3.14; Al(s) 1.53 0.41 0.09; Al(s) -1.20 0.40 0.16"}, "run_times": ["a search for a fragment's poses with the learned potential PET-MAD (89 atoms): 142 s on 16 vCPUs (AMD EPYC).", "relaxations with a learned potential, and not DFT (89 atoms): 15 s on one shared H100.", "rev-vdW-DF2 relaxation of a slab, 6 runs (84 to 89 atoms): 35 to 339 s each on 16 vCPUs (AMD EPYC, Intel Xeon).", "rev-vdW-DF2 single point on a slab, with a search for lower electronic states, 3 runs (84 to 89 atoms): 18 to 240 s each on 16 vCPUs (AMD EPYC).", "r²SCAN+rVV10 single point on a slab, with a search for lower electronic states, 2 runs (84 to 89 atoms): 126 to 264 s each on 16 vCPUs (AMD EPYC, Intel Xeon).", "optB88-vdW single point on a slab, with a search for lower electronic states, 2 runs (84 to 89 atoms): 29 to 87 s each on 16 vCPUs (AMD EPYC, Intel Xeon).", "RPBE single point on a slab, with a search for lower electronic states, 2 runs (84 to 89 atoms): 28 to 39 s each on 16 vCPUs (AMD EPYC).", "rev-vdW-DF2 force constants of an adsorbate by finite differences in the DFT code (89 atoms): 376 s on 16 vCPUs (AMD EPYC)."]}